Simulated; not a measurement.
{"material": "amorphous As₄₆Si₂₁Se₃₃", "family": "infrared chalcogenide glasses", "design": {"base": "As", "second": "Si", "second_percent": 21, "third": "Se", "third_percent": 33, "fourth": null, "fourth_percent": 0}, "nominal_atomic_percent": {"As": 46.0, "Se": 33.0, "Si": 21.0}, "method": "One cell of this glass, which learned potentials quenched from the melt and DFT then relaxed. One cell's values scatter about the glass's. The melts were cooled under a load, which was chosen to bring six trial glasses near their measured densities. So fast a quench leaves more disorder than a real glass has, and the composition may really crystallise or unmix. VASP then calculated the cells in r²SCAN+rVV10 at one k-point, without spin. A learned potential proposes how the ions follow a strain or a field, and directions in which it slides are pinned. That can leave one cell's modulus a fifth too high. The moduli are Voigt's averages, an upper bound. Neighbours are counted within 0.4 Å of the sum of their covalent radii but not across four-membered rings, and their means are over the atoms. The mean bond length averages each kind of bond's median. The formation energy is from the elements' crystals and molecules, with no correction. The electrons' responses are plain r²SCAN's. The spectrum is of independent electrons on a finer mesh, with the empty bands raised by HSE06's shift. Tauc's line is fitted where α is 100,000 to 400,000 per cm. The index is at 1550 nm, from that spectrum alone. The index leaves out the defects' absorption, below the Tauc gap or under 0.25 eV in r²SCAN. A nearly gapless cell's index can be a fifth from the others'.", "check_against_measurements": {"summary": "Against measurements on chalcogenide films and glasses, this method's mean error, and its root-mean-square error in a change, were: density 3% low and 4% (32 cases, and 1 with no value); Young's modulus 14% low and 20% (32 cases); index 7% high and 11% (18 cases); dielectric constant κ 4% high and 24% (8 cases, and 2 with no value); Tauc gap 22% low and 29% (27 cases). Over amorphous materials of all sorts, they were 1% high and 2% for 50 bond lengths, and 1% high and 13% for 53 coordination numbers. Between like materials the Tauc gap did no better than predicting no change. There were too few cases to judge dielectric constant κ. No formation energy or thermal conductivity was compared.", "properties": {"density": {"bar": "met", "least_change_taken_as_resolved": "10%"}, "Young's modulus": {"bar": "missed, with an error in a change of 20%, against a bar of 13% and 44% for predicting no change", "least_change_taken_as_resolved": "22%"}, "refractive index": {"bar": "missed, with an error in a change of 11%, against a bar of 3.5% and 22% for predicting no change", "least_change_taken_as_resolved": "13%"}, "mean bond length": {"bar": "missed, with an error in a change of 2.7% among films, against a bar of 2% and 22% for predicting no change", "least_change_taken_as_resolved": "4%"}, "mean coordination number": {"bar": "missed, with an error in a change of 13% (15% among films), against a bar of 10% and 69% for predicting no change", "least_change_taken_as_resolved": "17%"}}, "failed": {"Tauc gap, between like materials": "an error in a change of 29%, against a bar of 9% and 24% for predicting no change"}}, "atoms_in_the_cell": {"As": 46, "Se": 33, "Si": 21}, "density_g_per_cm3": 4.013, "youngs_modulus_gpa": 21.279, "mean_coordination": 2.88, "mean_bond_length_angstrom": 2.396, "formation_energy_ev_per_atom": -0.106, "bulk_modulus_gpa": 16.151, "shear_modulus_gpa": 8.309, "failures": [], "structure_from_the_learned_potential": {"cubic_cell_side_angstrom": 13.925, "positions_angstrom": {"As": [[3.211, 10.448, 9.277], [0.012, 8.708, 3.813], [13.572, 5.412, 2.297], [4.35, 9.735, 12.957], [0.387, 11.261, 6.432], [1.699, 13.2, 0.156], [5.171, 3.437, 11.561], [6.247, 2.871, 13.726], [5.158, 1.175, 6.448], [2.341, 12.115, 7.62], [4.605, 1.856, 8.785], [3.673, 5.918, 13.593], [10.498, 7.53, 2.456], [1.667, 12.809, 11.61], [0.248, 6.287, 4.573], [5.276, 12.582, 11.475], [7.395, 8.052, 0.418], [0.365, 10.745, 12.031], [0.76, 1.547, 2.866], [3.963, 11.446, 5.932], [7.573, 1.892, 6.271], [10.728, 2.877, 5.877], [11.756, 6.247, 5.32], [3.429, 1.004, 0.024], [2.224, 7.242, 10.834], [9.147, 3.126, 7.793], [9.851, 10.674, 2.564], [4.04, 8.491, 8.005], [3.197, 9.107, 5.768], [5.3, 13.286, 13.925], [11.2, 5.209, 3.092], [10.908, 0.396, 5.911], [3.644, 4.192, 8.692], [6.581, 10.903, 12.799], [0.01, 1.04, 0.608], [3.62, 1.464, 11.386], [0.499, 12.951, 4.251], [3.536, 7.237, 1.808], [8.306, 8.623, 2.636], [6.716, 2.33, 9.971], [7.758, 7.594, 9.088], [1.305, 6.518, 13.025], [4.516, 7.547, 11.816], [13.447, 11.507, 2.519], [5.254, 10.361, 2.756], [7.342, 0.713, 13.488]], "Se": [[5.142, 6.571, 3.566], [11.394, 0.821, 3.372], [13.756, 4.574, 8.172], [2.847, 10.598, 2.461], [1.705, 1.901, 6.345], [7.082, 8.935, 5.654], [8.019, 5.117, 4.672], [11.943, 6.203, 11.148], [13.895, 0.389, 10.847], [10.431, 10.249, 4.905], [13.443, 8.836, 8.807], [8.179, 12.388, 2.973], [8.275, 9.813, 11.465], [10.534, 13.467, 0.322], [12.969, 12.501, 7.984], [11.29, 2.833, 10.456], [3.914, 3.422, 3.327], [10.045, 10.319, 8.37], [10.251, 3.81, 13.897], [1.204, 8.591, 0.313], [6.451, 5.821, 8.076], [8.663, 13.682, 6.322], [11.628, 8.229, 0.502], [12.024, 11.198, 11.364], [6.631, 11.398, 8.455], [8.359, 5.302, 11.37], [8.172, 2.088, 2.482], [4.308, 13.849, 3.447], [7.066, 5.74, 1.062], [9.056, 13.418, 10.333], [0.739, 3.835, 11.765], [9.645, 7.02, 7.588], [3.866, 4.923, 6.425]], "Si": [[8.057, 4.403, 13.451], [3.024, 1.502, 2.411], [1.593, 3.07, 8.365], [12.474, 13.402, 1.632], [6.364, 9.154, 7.815], [8.488, 11.286, 9.759], [3.684, 2.862, 5.541], [8.361, 5.25, 6.991], [5.158, 8.764, 1.017], [9.479, 0.168, 2.242], [7.026, 0.26, 11.179], [12.995, 4.367, 10.308], [13.55, 7.733, 1.686], [5.136, 8.672, 4.475], [10.476, 4.545, 11.741], [2.773, 12.233, 4.027], [8.766, 2.972, 4.518], [12.167, 10.719, 9.167], [1.294, 9.402, 10.215], [1.463, 2.07, 10.514], [11.672, 8.427, 4.318]]}}, "structure_relaxed_by_dft": {"cubic_cell_side_angstrom": 14.008, "positions_angstrom": {"As": [[3.262, 10.429, 9.307], [13.855, 8.593, 3.934], [13.785, 5.434, 2.252], [4.222, 9.947, 13.074], [0.634, 11.087, 6.596], [2.052, 13.297, 13.644], [5.296, 3.511, 11.552], [6.322, 2.966, 13.788], [4.944, 0.906, 5.343], [2.588, 12.194, 7.674], [4.845, 1.75, 8.696], [3.798, 6.061, 13.654], [10.319, 7.259, 2.355], [1.964, 12.915, 11.174], [0.252, 6.204, 4.619], [5.346, 12.82, 11.593], [7.265, 8.167, 0.406], [0.565, 10.955, 11.989], [0.223, 1.551, 2.047], [4.16, 11.473, 5.927], [7.354, 2.332, 6.527], [10.859, 2.896, 6.159], [11.833, 6.085, 5.353], [3.44, 1.305, 13.878], [2.3, 7.316, 10.874], [9.203, 3.422, 7.921], [9.598, 10.687, 2.551], [4.07, 8.482, 8.001], [3.247, 9.136, 5.764], [5.303, 13.626, 0.003], [11.446, 5.116, 3.068], [10.604, 0.524, 6.722], [3.879, 4.075, 8.525], [6.507, 11.092, 12.97], [13.958, 0.538, 13.716], [3.843, 1.547, 10.96], [0.562, 12.898, 4.884], [3.423, 7.317, 1.792], [7.775, 8.953, 2.705], [6.861, 2.373, 10.048], [7.747, 7.72, 9.177], [1.393, 6.553, 13.059], [4.541, 7.794, 11.889], [13.811, 11.482, 2.944], [5.629, 10.316, 2.823], [7.474, 0.839, 13.643]], "Se": [[5.048, 6.557, 3.499], [11.509, 13.971, 4.519], [0.031, 4.938, 8.451], [2.154, 10.965, 2.392], [1.326, 2.127, 6.365], [7.1, 8.829, 5.732], [8.366, 5.309, 4.689], [12.172, 6.205, 11.49], [0.227, 0.368, 10.366], [10.48, 10.13, 4.797], [13.44, 8.744, 9.025], [8.181, 12.508, 3.22], [8.101, 9.904, 11.57], [10.992, 13.691, 1.101], [13.012, 12.303, 7.874], [11.535, 2.885, 10.588], [3.053, 3.414, 3.137], [10.078, 10.458, 8.52], [10.269, 3.794, 0.006], [1.089, 8.671, 0.197], [6.552, 5.887, 8.098], [8.23, 0.122, 6.623], [11.649, 8.229, 0.639], [12.269, 11.34, 11.472], [6.671, 11.486, 8.426], [8.547, 5.328, 11.404], [8.68, 2.092, 2.794], [4.09, 13.921, 3.276], [7.087, 5.842, 1.019], [9.125, 13.468, 10.459], [0.917, 3.732, 11.935], [9.701, 7.258, 7.739], [4.17, 4.597, 6.208]], "Si": [[8.128, 4.512, 13.502], [2.605, 1.413, 2.132], [1.646, 3.272, 8.316], [13.222, 13.451, 1.646], [6.365, 9.241, 7.855], [8.458, 11.372, 9.869], [3.376, 2.649, 5.31], [8.517, 5.471, 7.007], [5.018, 8.904, 1.032], [9.816, 0.089, 3.035], [7.163, 0.345, 11.331], [13.238, 4.432, 10.538], [13.607, 7.769, 1.722], [5.18, 8.643, 4.471], [10.638, 4.545, 11.886], [2.723, 12.246, 4.188], [8.871, 3.051, 4.866], [12.244, 10.703, 9.291], [1.294, 9.427, 10.234], [1.603, 2.178, 10.39], [11.528, 8.18, 4.193]]}}, "run_times": ["melt and quench on a learned NEP in LAMMPS, and an anneal on PET-MAD-S 1.6, 6 runs (100 atoms): 1,074 to 1,127 s each on 4 vCPUs (AMD EPYC).", "r²SCAN+rVV10 relaxation in VASP, 6 runs (100 atoms): 412 to 1,385 s each on 16 vCPUs (AMD EPYC, Intel Xeon).", "r²SCAN response to a field in VASP, 3 runs (100 atoms): 1,486 to 1,634 s each on 16 vCPUs (AMD EPYC).", "r²SCAN+rVV10 force constants in VASP, 3 runs (100 atoms): 482 to 1,455 s each on 16 vCPUs (AMD EPYC, Intel Xeon).", "r²SCAN+rVV10 elastic constants in VASP, 6 runs (100 atoms): 608 to 1,272 s each on 16 vCPUs (AMD EPYC, Intel Xeon).", "HSE06 levels in VASP, 4 runs (100 atoms): 117 to 219 s each on 16 vCPUs (AMD EPYC, Intel Xeon).", "r²SCAN optical spectrum in VASP, 4 runs (100 atoms): 376 to 679 s each on 16 vCPUs (AMD EPYC, Intel Xeon).", "r²SCAN response to a field in VASP, with no result: 5,799 s on 16 vCPUs (AMD EPYC)."]}